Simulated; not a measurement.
{"formula": "CrP3O9", "space_group": "P2_1/c", "property": "phonon spectrum", "method": {"name": "harmonic phonons by finite displacements in r²SCAN+U", "program": "The DFT code for the forces and phonopy 4.13 for the interpolation, with our own scripts for the force constants and sums", "known_error": "In our tests of r²SCAN on magnetic insulators, mostly with a U, the highest optical frequency at Γ, without any longitudinal shift, was typically 1% from the measured one and at worst 35% (17 crystals), and the entropy, which lacks the spins' part, up to 22% too low (4)."}, "notes": ["The force constants are from frozen waves at 8 distinct wavevectors, on a superlattice that is at least 12 Å across.", "The LO–TO splitting is from Born charges and ε∞ found by perturbation theory with PBEsol+U, on the crystal as relaxed in PBEsol+U, with a U of 2.8 eV on Cr, so the longitudinal modes and the highest frequency are less sure than the rest.", "The optical frequencies at Γ are without the shift of the longitudinal modes.", "The sums over the modes are given whether or not the crystal survives to each temperature, and leave out anharmonicity, thermal expansion and the spins' part.", "An instability between the calculated wavevectors could be missed, as could a weak one to a uniform strain.", "The Debye temperature is that of a Debye spectrum with the same mean frequency, and can lie far from the usual one, which rests on the sound waves.", "The dispersion's lines are in the reciprocal axes of the conventional cell, and run from Γ up to the wave that doubles the primitive cell. A point with * is interpolated, which is least sure for the lowest branches, and can make a real mode imaginary. At ζ = 0 the longitudinal modes have their shift for that direction. Only the lowest and the highest modes are listed, and … stands for the rest.", "Wavevectors q are in the reciprocal axes of the conventional cell.", "The remaining notes are on the crystal's structure and ground state.", "In our tests on oxides, the gap in r²SCAN with a U missed measured ones by 0.5 eV on average, and was about as often too wide as too narrow.", "r²SCAN+U can choose the wrong magnetic order, or give one to a crystal that really has none."], "caution": "The crystal's structure or ground state is in some doubt; see the notes after the results.", "values": {"has_imaginary_modes": false, "highest_frequency_cm-1": 1354, "optical_frequencies_at_gamma_cm-1": [56, 67, 73, 78, 88, 90, 99, 100, 101, 108, 108, 115, 126, 143, 145, 157, 169, 170, 172, 174, 183, 208, 208, 210, 214, 221, 223, 227, 229, 232, 237, 238, 244, 251, 255, 256, 256, 258, 276, 278, 278, 283, 290, 294, 296, 307, 307, 319, 325, 327, 328, 331, 333, 342, 342, 344, 349, 350, 351, 355, 357, 362, 368, 373, 376, 383, 386, 397, 398, 398, 406, 410, 415, 442, 448, 467, 472, 484, 484, 484, 489, 492, 501, 503, 504, 523, 532, 539, 540, 546, 553, 554, 557, 558, 559, 560, 570, 572, 583, 598, 604, 628, 633, 639, 643, 700, 704, 719, 720, 723, 725, 752, 752, 768, 770, 791, 794, 901, 901, 958, 965, 986, 1024, 1032, 1038, 1055, 1070, 1072, 1073, 1093, 1093, 1110, 1112, 1125, 1126, 1155, 1157, 1171, 1174, 1199, 1205, 1218, 1222, 1228, 1231, 1231, 1233, 1234, 1252, 1260, 1302, 1324, 1332], "highest_longitudinal_frequency_at_gamma_cm-1": 1335, "frequencies_at_zone_boundary_cm-1": {"q = (1/2, 0, 0)": [34, 50, 56, 65, 68, 74, 80, 95, 95, 98, 110, 119, 127, 130, 137, 150, 155, 155, 160, 168, 181, 184, 186, 186, 206, 208, 209, 212, 216, 218, 218, 229, 234, 236, 242, 243, 254, 257, 257, 265, 273, 273, 277, 280, 282, 286, 292, 295, 303, 321, 323, 328, 329, 330, 336, 341, 345, 347, 348, 351, 351, 355, 360, 361, 371, 371, 378, 383, 385, 387, 391, 393, 394, 399, 410, 413, 445, 449, 460, 461, 461, 464, 489, 492, 505, 506, 507, 512, 525, 529, 536, 536, 543, 543, 545, 548, 564, 566, 580, 583, 583, 597, 597, 604, 623, 631, 641, 645, 709, 709, 709, 711, 732, 735, 754, 756, 770, 771, 798, 805, 901, 901, 966, 980, 983, 1007, 1039, 1049, 1054, 1065, 1069, 1077, 1091, 1091, 1110, 1110, 1121, 1124, 1151, 1153, 1170, 1177, 1192, 1196, 1215, 1216, 1217, 1219, 1245, 1247, 1254, 1256, 1319, 1338, 1344, 1352], "q = (0, 1/2, 0)": [36, 36, 45, 45, 62, 62, 81, 81, 92, 92, 100, 100, 109, 109, 124, 124, 142, 142, 157, 157, 165, 165, 184, 184, 207, 207, 216, 216, 226, 226, 229, 229, 233, 233, 242, 242, 249, 249, 256, 256, 264, 264, 280, 280, 287, 287, 300, 300, 305, 305, 319, 319, 326, 326, 334, 334, 343, 343, 345, 345, 353, 353, 357, 357, 367, 367, 375, 375, 386, 386, 397, 397, 404, 404, 412, 412, 445, 445, 469, 469, 485, 485, 491, 491, 496, 496, 505, 505, 534, 534, 540, 540, 549, 549, 556, 556, 560, 560, 570, 570, 584, 584, 602, 602, 630, 630, 641, 641, 702, 702, 720, 720, 724, 724, 752, 752, 769, 769, 795, 795, 901, 901, 967, 967, 1026, 1026, 1035, 1035, 1061, 1061, 1078, 1078, 1093, 1093, 1111, 1111, 1126, 1126, 1156, 1156, 1172, 1172, 1202, 1202, 1220, 1220, 1231, 1231, 1233, 1233, 1256, 1256, 1300, 1300, 1332, 1332], "q = (1/2, 0, 1/2)": [38, 38, 52, 52, 73, 73, 97, 97, 104, 104, 126, 126, 133, 133, 148, 148, 164, 164, 174, 174, 188, 188, 197, 197, 206, 206, 213, 213, 224, 224, 231, 231, 232, 232, 239, 239, 258, 258, 266, 266, 268, 268, 276, 276, 279, 279, 284, 284, 302, 302, 310, 310, 329, 329, 338, 338, 342, 342, 346, 346, 360, 360, 361, 361, 366, 366, 378, 378, 383, 383, 394, 394, 399, 399, 418, 418, 448, 448, 462, 462, 469, 469, 478, 478, 502, 502, 511, 511, 538, 538, 540, 540, 546, 546, 553, 553, 560, 560, 578, 578, 594, 594, 604, 604, 623, 623, 634, 634, 709, 709, 719, 719, 728, 728, 757, 757, 766, 766, 806, 806, 901, 901, 966, 966, 981, 981, 1037, 1037, 1072, 1072, 1086, 1086, 1094, 1094, 1112, 1112, 1125, 1125, 1153, 1153, 1169, 1169, 1192, 1192, 1213, 1213, 1216, 1216, 1248, 1248, 1248, 1248, 1335, 1335, 1352, 1352], "q = (0, 0, 1/2)": [41, 41, 70, 70, 71, 71, 86, 86, 102, 102, 110, 110, 117, 117, 129, 129, 151, 151, 168, 168, 173, 173, 188, 188, 196, 196, 210, 210, 221, 221, 232, 232, 238, 238, 239, 239, 254, 254, 258, 258, 269, 269, 279, 279, 282, 282, 289, 289, 304, 304, 309, 309, 313, 313, 325, 325, 332, 332, 350, 350, 357, 357, 364, 364, 374, 374, 375, 375, 384, 384, 390, 390, 406, 406, 415, 415, 441, 441, 473, 473, 477, 477, 497, 497, 506, 506, 518, 518, 533, 533, 537, 537, 542, 542, 554, 554, 573, 573, 577, 577, 580, 580, 604, 604, 620, 620, 638, 638, 706, 706, 716, 716, 727, 727, 753, 753, 767, 767, 793, 793, 901, 901, 966, 966, 1018, 1018, 1046, 1046, 1065, 1065, 1092, 1092, 1096, 1096, 1114, 1114, 1127, 1127, 1155, 1155, 1180, 1180, 1205, 1205, 1215, 1215, 1230, 1230, 1233, 1233, 1234, 1234, 1310, 1310, 1324, 1324], "q = (1/2, 1/2, 0)": [44, 44, 52, 52, 76, 76, 77, 77, 104, 104, 121, 121, 128, 128, 145, 145, 152, 152, 164, 164, 183, 183, 194, 194, 200, 200, 211, 211, 216, 216, 219, 219, 233, 233, 241, 241, 259, 259, 264, 264, 270, 270, 280, 280, 283, 283, 295, 295, 311, 311, 328, 328, 330, 330, 338, 338, 348, 348, 351, 351, 351, 351, 362, 362, 366, 366, 380, 380, 385, 385, 392, 392, 398, 398, 412, 412, 447, 447, 459, 459, 463, 463, 493, 493, 499, 499, 514, 514, 527, 527, 536, 536, 541, 541, 545, 545, 565, 565, 578, 578, 595, 595, 600, 600, 628, 628, 643, 643, 709, 709, 710, 710, 733, 733, 755, 755, 770, 770, 802, 802, 901, 901, 977, 977, 988, 988, 1046, 1046, 1061, 1061, 1073, 1073, 1091, 1091, 1110, 1110, 1122, 1122, 1152, 1152, 1173, 1173, 1194, 1194, 1215, 1215, 1218, 1218, 1246, 1246, 1255, 1255, 1327, 1327, 1350, 1350], "q = (1/2, 1/2, 1/2)": [45, 45, 48, 48, 74, 74, 99, 99, 105, 105, 125, 125, 126, 126, 151, 151, 167, 167, 171, 171, 190, 190, 196, 196, 207, 207, 210, 210, 218, 218, 233, 233, 237, 237, 240, 240, 257, 257, 266, 266, 269, 269, 278, 278, 279, 279, 287, 287, 302, 302, 306, 306, 330, 330, 335, 335, 342, 342, 345, 345, 358, 358, 362, 362, 370, 370, 381, 381, 382, 382, 392, 392, 398, 398, 418, 418, 449, 449, 462, 462, 464, 464, 480, 480, 505, 505, 507, 507, 537, 537, 543, 543, 545, 545, 552, 552, 560, 560, 578, 578, 594, 594, 604, 604, 623, 623, 633, 633, 709, 709, 719, 719, 728, 728, 757, 757, 767, 767, 806, 806, 901, 901, 966, 966, 981, 981, 1036, 1036, 1073, 1073, 1087, 1087, 1092, 1092, 1112, 1112, 1125, 1125, 1153, 1153, 1170, 1170, 1192, 1192, 1214, 1214, 1216, 1216, 1247, 1247, 1248, 1248, 1335, 1335, 1352, 1352], "q = (0, 1/2, 1/2)": [47, 47, 57, 57, 77, 77, 97, 97, 102, 102, 111, 111, 113, 113, 124, 124, 156, 156, 164, 164, 165, 165, 189, 189, 203, 203, 207, 207, 226, 226, 227, 227, 237, 237, 240, 240, 253, 253, 256, 256, 274, 274, 278, 278, 282, 282, 289, 289, 307, 307, 308, 308, 311, 311, 320, 320, 341, 341, 342, 342, 357, 357, 371, 371, 371, 371, 375, 375, 384, 384, 391, 391, 406, 406, 413, 413, 441, 441, 474, 474, 477, 477, 495, 495, 507, 507, 518, 518, 533, 533, 540, 540, 545, 545, 545, 545, 573, 573, 576, 576, 583, 583, 602, 602, 622, 622, 638, 638, 706, 706, 716, 716, 727, 727, 753, 753, 766, 766, 793, 793, 901, 901, 964, 964, 1026, 1026, 1041, 1041, 1065, 1065, 1091, 1091, 1098, 1098, 1114, 1114, 1126, 1126, 1155, 1155, 1180, 1180, 1201, 1201, 1215, 1215, 1230, 1230, 1233, 1233, 1236, 1236, 1311, 1311, 1324, 1324]}, "dispersion_cm-1": {"(ζ, 0, 0)": {"ζ = 0": [0, 0, 0, 56, 67, 73, 78, 88, 90, 99, 100, 101, 108, 108, 115, 126, 143, "…", 1260, 1287, 1320, 1324, 1332], "ζ = 1/4*": [46, 48, 50, 60, 70, 73, 85, 91, 93, 98, 100, 110, 115, 119, 139, "…", 1257, 1306, 1329, 1333, 1341], "ζ = 1/2": [34, 50, 56, 65, 69, 74, 80, 95, 95, 98, 110, 119, 127, 130, 137, "…", 1256, 1319, 1338, 1344, 1352]}, "(0, ζ, 0)": {"ζ = 0": [0, 0, 0, 56, 68, 73, 78, 88, 90, 99, 100, 101, 108, 108, 115, 126, 143, "…", 1260, 1294, 1302, 1331, 1332], "ζ = 1/4*": [18, 23, 33, 50, 62, 73, 80, 85, 91, 96, 97, 103, 107, 111, 116, "…", 1259, 1296, 1301, 1331, 1332], "ζ = 1/2": [36, 36, 45, 45, 62, 62, 81, 81, 92, 92, 100, 100, 109, 109, 124, 124, 142, 142, 157, 157, 165, 165, 184, 184, 207, 207, 216, 216, 226, 226, "…", 1231, 1231, 1233, 1233, 1256, 1256, 1300, 1300, 1332, 1332]}, "(0, 0, ζ)": {"ζ = 0": [0, 0, 0, 56, 67, 73, 78, 88, 90, 99, 100, 101, 108, 108, 115, 127, 143, "…", 1260, 1282, 1311, 1324, 1332], "ζ = 1/4*": [37, 38, 42, 61, 65, 68, 87, 89, 96, 99, 101, 102, 116, 122, 129, "…", 1245, 1296, 1317, 1321, 1328], "ζ = 1/2": [41, 41, 70, 70, 71, 71, 86, 86, 102, 102, 110, 110, 117, 117, 129, 129, 151, 151, 168, 168, 173, 173, 188, 188, 196, 196, 210, 210, 221, 221, "…", 1230, 1230, 1233, 1233, 1234, 1234, 1310, 1310, 1324, 1324]}}, "density_of_states": {"bin_width_cm-1": 100, "percent_of_modes": [6, 10, 15, 16, 8, 11, 4, 7, 1, 3, 6, 6, 6, 2]}, "mean_frequency_cm-1": 552, "mean_frequency_by_element_cm-1": {"Cr": 326, "P": 646, "O": 546}, "debye_temperature_of_the_mean_frequency_K": 1059, "widest_gap_cm-1": 94, "branch_groups": [{"branches": 76, "range_cm-1": [0, 423], "kinetic_energy_percent": {"O": 72, "P": 15, "Cr": 13}}, {"branches": 2, "range_cm-1": [439, 449], "kinetic_energy_percent": {"O": 64, "P": 29}}, {"branches": 26, "range_cm-1": [458, 606], "kinetic_energy_percent": {"O": 69, "P": 24}}, {"branches": 4, "range_cm-1": [616, 645], "kinetic_energy_percent": {"O": 71, "P": 24}}, {"branches": 6, "range_cm-1": [700, 735], "kinetic_energy_percent": {"O": 52, "P": 46}}, {"branches": 2, "range_cm-1": [752, 757], "kinetic_energy_percent": {"P": 61, "O": 38}}, {"branches": 2, "range_cm-1": [765, 771], "kinetic_energy_percent": {"P": 61, "O": 39}}, {"branches": 2, "range_cm-1": [791, 806], "kinetic_energy_percent": {"P": 74, "O": 26}}, {"branches": 2, "range_cm-1": [900, 901], "kinetic_energy_percent": {"O": 85, "P": 15}}, {"branches": 12, "range_cm-1": [958, 1102], "kinetic_energy_percent": {"O": 80, "P": 20}}, {"branches": 4, "range_cm-1": [1110, 1129], "kinetic_energy_percent": {"O": 86, "P": 13}}, {"branches": 6, "range_cm-1": [1151, 1205], "kinetic_energy_percent": {"O": 73, "P": 26}}, {"branches": 8, "range_cm-1": [1213, 1260], "kinetic_energy_percent": {"O": 57, "P": 42}}, {"branches": 4, "range_cm-1": [1282, 1354], "kinetic_energy_percent": {"O": 58, "P": 42}}], "zero_point_energy_meV_per_atom": 102.6, "vibrational_free_energy_meV_per_atom": {"50 K": 102, "100 K": 101, "200 K": 95, "298 K": 83, "600 K": 18, "1000 K": -119}, "vibrational_entropy_J_per_K_mol_atoms": {"50 K": 1.0, "100 K": 3.3, "200 K": 9.0, "298 K": 14.2, "600 K": 27.0, "1000 K": 38.3}, "isochoric_heat_capacity_J_per_K_mol_atoms": {"50 K": 1.9, "100 K": 5.3, "200 K": 11.3, "298 K": 15.1, "600 K": 20.9, "1000 K": 23.2}, "isochoric_specific_heat_at_298_K_J_per_g_K": 0.68, "mean_on_site_force_constant_N_per_m": {"Cr": 398, "P": 1039, "O": 408}, "rms_displacement_along_one_axis_at_298_K_Å": {"Cr": 0.07, "P": 0.079, "O": 0.108}, "rms_displacement_along_one_axis_at_0_K_Å": {"Cr": 0.037, "P": 0.041, "O": 0.06}, "rms_displacement_by_axis_at_298_K_Å": {"Cr": {"a": 0.067, "b": 0.072, "c": 0.068}, "P": {"a": 0.082, "b": 0.078, "c": 0.076}, "O": {"a": 0.109, "b": 0.108, "c": 0.106}}}, "structure": {"cell": {"a": 6.249, "b": 15.288, "c": 8.342, "beta": 105.94}, "sites": [["Cr", "4e", 0.1181, 0.1371, 0.376], ["P", "4e", 0.1498, 0.0444, 0.7208], ["P", "4e", 0.2067, 0.1609, 0.0161], ["P", "4e", 0.4126, 0.6127, 0.208], ["O", "4e", 0.0531, 0.0111, 0.3397], ["O", "4e", 0.0666, 0.1533, 0.1339], ["O", "4e", 0.1621, 0.0744, 0.9051], ["O", "4e", 0.1729, 0.1221, 0.6193], ["O", "4e", 0.183, 0.2377, 0.9047], ["O", "4e", 0.1976, 0.6595, 0.1442], ["O", "4e", 0.3698, 0.5138, 0.2536], ["O", "4e", 0.4339, 0.1124, 0.4002], ["O", "4e", 0.4648, 0.1518, 0.113]], "relaxed_in": "r²SCAN+U (U = 1 eV on Cr)", "starting_structure": "a measured one from the Crystallography Open Database"}, "ground_state": {"method": "r²SCAN+U", "program": "dft", "energy_above_hull_meV_per_atom": 0, "magnetic_order": "antiferromagnetic", "kind_of_order_is_decided_in_this_method": false}, "notes_on_the_results": {"notes": ["The zone's boundary is listed only where a wave doubles the cell. The softest mode there has 73% of its kinetic energy on O and 17% on P. O moves furthest.", "The forces are those of its calculated antiferromagnetic order at 0 K.", "The remaining notes are on the crystal's structure and ground state.", "The magnetic order is undecided, since the lowest states are too close to rank with confidence.", "The gap depends on the order: in r²SCAN+U and on the same k-points, another state, with a net moment of 3.0 μB per formula unit, has a gap that is 0.07 eV narrower."]}, "run_times": {"this_property": ["r²SCAN+U single point, 354 runs (spin-polarised): from 34 s (52 atoms, 24 k-points) to 2.5 min (104 atoms, 12 k-points) on 16 vCPUs (AMD EPYC), summing to 8.3 h.", "PBEsol+U single point, 2 runs (52 atoms, spin-polarised): 16 s (12 k-points) and 49 s (60 k-points) on 16 vCPUs (AMD EPYC).", "PBEsol+U relaxation (52 atoms, 12 k-points, spin-polarised, 5 steps): 42 s on 16 vCPUs (AMD EPYC).", "PBEsol+U single point with band energies, 2 runs (52 atoms, 60 k-points, spin-polarised): 96 s (bands at 46 k-points) and 2.4 min (bands at 112 k-points) on 16 vCPUs (AMD EPYC).", "PBEsol+U DFPT permittivity and Born charges with their ground state (52 atoms, 12 k-points, further k-points of its own for the field's response, spin-polarised): 9 s on one H100 GPU.", "phonopy, phonon spectrum and thermal properties from given force constants (52 atoms): 14 s on 4 vCPUs (AMD EPYC).", "phonopy, phonon density of states from given force constants (52 atoms): 5 s on 4 vCPUs (AMD EPYC).", "phonopy, phonon dispersion from given force constants (52 atoms): 2 s on 4 vCPUs (AMD EPYC).", "Together these used 134 vCPU-hours and 9 s of an H100."]}}